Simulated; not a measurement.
{"formula": "SrO", "space_group": "P6_3/mmc", "property": "relaxed structure and formation energy", "method": {"name": "r²SCAN", "program": "dft", "known_error": "On oxides and halides in our tests, it missed measured formation enthalpies by 0.07 eV per atom and volumes by 1% on average. Its competing phases and elements may have used any of our builds. Put on one zero, their energies agreed within 0.13 meV per atom in nine of ten, but about one magnetic run in fifty ended in another state."}, "notes": ["A learned potential took the relaxation's first steps, and DFT finished it. No distortion of lower symmetry was looked for, except any that an order of spins or orbitals brings, so the crystal may be unstable against one.", "The hull is built from a list of measured and predicted phases of these elements, in the same method. Most of those were relaxed by a learned potential and then loosely by DFT, which in a few left the potential's cell as it was.", "The formation energy is relative to fcc Sr (ferromagnetic in r²SCAN, unlike the real metal; the moments lower that metal by about 8 meV per Sr atom) and O₂ molecules.", "The relaxed crystal is itself among the listed phases, one from the Materials Project.", "The gap in r²SCAN is typically 20 to 30% too narrow, by our tests."], "structure": {"cell": {"a": 4.27, "c": 5.145}, "sites": [["Sr", "2c", "1/3", "2/3", 0.25], ["O", "2d", "1/3", "2/3", 0.75]], "relaxed_in": "r²SCAN", "before_relaxation": {"source": "a calculated one from the Open Quantum Materials Database", "space_group": "P6_3/mmc", "cell": {"a": 4.261, "c": 5.147}, "sites": [["Sr", "2c", "1/3", "2/3", 0.25], ["O", "2d", "1/3", "2/3", 0.75]]}}, "values": {"formation_energy_eV_per_atom": -2.889, "energy_above_hull_meV_per_atom": 86, "cohesive_energy_eV_per_atom": 5.21, "band_gap_eV": 3.03, "gap_is_direct": true, "least_direct_gap_eV": 3.03, "density_g_per_cm3": 4.24, "volume_Å3_per_atom": 20.31, "magnetic_order": "none", "dimensions_of_bonding": 3, "is_polar": false, "nearest_neighbours_Å": {"Sr–O": 2.47}, "neighbours": {"Sr": "5 O (3 at 2.47 and 2 at 2.57 Å) [SrO₅ trigonal bipyramid]", "O": "5 Sr (3 at 2.47 and 2 at 2.57 Å)"}, "shortest_distances_of_other_pairs_Å": {"Sr–Sr": 3.56}, "lowest_mixture_of_other_formulas": [{"formula": "Sr3O2(O2)", "space_group": "Pnma", "share_of_atoms": 0.875, "formation_energy_eV_per_atom": -2.452, "structure_is_by_analogy": true}, {"formula": "Sr", "share_of_atoms": 0.125}], "energy_above_that_mixture_meV_per_atom": -743}, "measured": ["Measured on SrO (rock-salt, Fm-3m): band gap 5.9 eV.", "Measured on SrO (Fm-3m): band gap 5.8 eV.", "Measured on SrO (Fm-3m): cohesive energy 5.19 eV per atom.", "Measured on SrO (Fm-3m): cohesive energy 1002 kJ/mol (atomization energy of the solid, per formula unit).", "Measured on SrO (Fm-3m): cohesive energy 1002 kJ/mol (heats of formation).", "Measured on SrO (cubic, Fm-3m): density 5.1 g/cm³ (298 K).", "Measured on SrO (rock salt, Fm-3m): density 5.009 g/cm³ (polycrystal).", "Measured on SrO (cubic, Fm-3m): density 4.99 g/cm³ (single crystal, 300 K).", "Measured on SrO (Fm-3m): formation enthalpy -590.4 kJ/mol (298 K).", "Measured on SrO (Fm-3m): formation enthalpy -592 kJ/mol (298 K, Kubaschewski thermochemical tables).", "Measured on SrO (Fm-3m): smallest direct gap 5.79 eV (at X, at an unstated temperature, by optical measurements, on a single crystal).", "Measured on SrO (NaCl structure, Fm-3m): smallest direct gap 5.79 eV (2 K, at X).", "Measured on SrO (phase not stated): smallest direct gap 5.79 eV (2 K, at X).", "Measured on SrO (Fm-3m): volume 14.99 Å³/atom (diffraction).", "Measured on SrO (Fm-3m): volume 17.18 Å³/atom (diffraction).", "Measured on SrO (Fm-3m): volume 17.01 Å³/atom (diffraction)."], "notes_on_the_results": {"notes": ["Through its 5 O, Sr shares edges with 6 Sr, and corners with 8 Sr (Sr–O–Sr 120 to 180°).", "The crystal lies 86 meV per atom above another structure of this formula, a measured one (COD 7200689) in space group Fm-3m. That structure has a formation energy of −2.976 eV per atom and 17.2 Å³ per atom, and is listed with 2 atoms in its primitive cell. On its own mesh of k-points, that structure's gap is 3.8 eV in r²SCAN.", "No moments survive from a start with parallel spins.", "The band gap is direct, at Γ."]}, "run_times": {"relaxation_and_ground_state": ["The learned potential PET-MAD, first guess at the structure, which DFT may not use (4 atoms): 9 s on 4 vCPUs (AMD EPYC).", "r²SCAN single point, 2 runs (4 atoms): 6 s (567 k-points) and 7 s (135 k-points, spin-polarised) on 4 vCPUs (AMD EPYC).", "r²SCAN relaxation (4 atoms, 135 k-points, 5 steps): 6 s on 4 vCPUs (AMD EPYC).", "r²SCAN single point with band energies, 2 runs (4 atoms, 135 k-points): 5 s (bands at 3 k-points) and 6 s (bands at 78 k-points) on 4 vCPUs (AMD EPYC).", "Together these used 2.6 vCPU-minutes."]}}